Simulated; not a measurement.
{"material": "amorphous SiO₂/largely crystalline HfO₂ with an oxide layer of 75% La and 25% Nb", "family": "dipole layers between amorphous silica and largely crystalline hafnia", "design": {"dopant": "Nb", "codopant": "La", "share": 75}, "added_cations_1e14_per_cm2": {"La": 5.44, "Nb": 1.81}, "method": "Learned potentials made this structure. NEP89 quenched the two films, and PET-MAD relaxed them, and then, with every mass set to 25 u, melted the middle of the stack at 5000 K, held it at 3200 K for 4.5 ps, cooled it to 1400 K in 9 ps and then to 100 K, and relaxed it. r²SCAN at 500 eV (PAW, Γ point, dipole correction) then relaxed it for up to 12 steps, towards 0.12 eV/Å. Atoms tagged 0 stayed where the potentials put them, and those tagged 2 moved as one body. The undoped stacks' and crystalline oxides' values were calculated beforehand in the DFT code, with the same PAW files. A threshold shift is the vacuum step of a blank, which is the same stack with a layer of HfO₂, less this stack's.", "check_against_measurements": "This method missed its check: for six elements, differences between mean shifts were 0.32 V off, where 0.25 was allowed and predicting no change gives 0.44. That supports a large change's direction, and not its size. The other quantities are unchecked. No measured shift was compared for Nb.", "limits": "There is no silicon channel, gate metal or fixed charge, and the layer was put at the interface by hand. The potentials have no explicit long-range electrostatics. PET-MAD's energies favour large dipoles more than r²SCAN's do, so it probably exaggerates differences between layers. The slab's free faces can set its gap. The melt's height is fixed by an assumed volume for each oxide, which the added thickness mostly repeats.", "note": "This is one small glass. Its step scatters from glass to glass by 0.6 to 1.2 V, depending on the layer, so only the mean of many is a prediction. A state's shares are as the DFT code divides it among the atoms, and another division would give other shares.", "zero_of_the_shifts": "The blank only adds HfO₂ to HfO₂, which should shift nothing, yet its vacuum step lies 0.26 ± 0.05 V from that of the stack with no layer, for an unknown cause. So the zero of these shifts is unsure by about that much, and those from the blank were mostly more negative than the measured ones.", "threshold_shift_of_all_cells_V": {"mean": -0.548, "standard_error": 0.065, "cells": 128, "mean_from_the_stack_with_no_layer": -0.283}, "r2SCAN": {"vacuum_step_hafnia_less_silica_eV": -1.202, "slab_gap_eV": 3.938, "highest_filled_state_shares": {"Si": 0.0, "O": 0.95, "Hf": 0.05, "Nb": 0.0, "La": 0.0}, "lowest_empty_state_shares": {"Si": 0.01, "O": 0.34, "Hf": 0.02, "Nb": 0.54, "La": 0.09}, "threshold_shift_V": -0.492, "largest_force_left_eV_per_angstrom": 0.104, "dopants": {"La": {"effective_coordination_number": 6.07, "oxygen_bond_angstrom": 2.442, "share_of_its_oxygens_on_Si": 0.41, "share_of_its_oxygens_on_Hf": 0.56}, "Nb": {"effective_coordination_number": 3.95, "oxygen_bond_angstrom": 1.861, "share_of_its_oxygens_on_Si": 0.22, "share_of_its_oxygens_on_Hf": 0.33}}, "Si_O_Si_bridges": 42, "oxygens_on_one_Si": 12, "O_O_bonds": 0}, "structure_from_the_learned_potentials": {"cell_angstrom": [10.5, 10.5, 30.0], "elements": "Si O O O O O Si O O O O O Si Si O Si O O O Si O O O Si O Si Si Si O O Si Si O Si Si Si O O O Si Si O Si O O Si O O O O O Si O Si O O O O Si O Si O Si O O O O O O O O O O O O O O O Hf Hf O O O O O Hf Hf Hf Hf O O O O O O O Hf O Hf Hf O Hf O Hf Hf O O O O O Hf O O O O O O Hf O O O Hf O O Hf Hf O Hf O O Hf O Hf Hf O Hf O O O O O O Hf Hf O Nb La O La O O La O O La O O O La O O O Nb O La O", "tags": "1101111100111111100001001000011101100010000010000010101010100010111001111112221212212121112122112122222122211121121221121211111222122122111222111111111111111111111111", "positions_angstrom": [[9.672, 3.126, 13.513], [0.21, 3.934, 12.499], [5.498, 1.942, 8.064], [8.982, 9.419, 12.235], [8.279, 2.632, 12.752], [3.679, 7.34, 10.422], [2.41, 6.594, 9.756], [2.317, 1.818, 16.977], [8.62, 5.064, 6.964], [3.021, 6.167, 8.27], [5.473, 2.611, 12.259], [7.028, 4.648, 11.821], [5.097, 8.035, 10.776], [6.809, 3.404, 12.803], [9.695, 8.456, 18.329], [7.666, 3.812, 15.63], [4.705, 9.396, 11.547], [2.45, 4.68, 6.061], [6.457, 4.384, 8.293], [3.416, 8.642, 6.525], [3.221, 0.674, 7.704], [7.969, 5.914, 9.653], [1.993, 8.897, 7.321], [6.089, 3.212, 7.242], [10.146, 7.76, 13.984], [8.752, 9.887, 7.586], [2.376, 6.126, 6.756], [6.188, 8.374, 8.076], [5.011, 3.895, 6.238], [3.928, 1.666, 10.218], [1.722, 4.488, 12.165], [3.976, 2.181, 11.771], [9.232, 0.253, 6.287], [7.432, 6.082, 11.192], [8.808, 8.066, 13.074], [0.744, 7.982, 7.848], [3.233, 3.182, 8.057], [9.786, 8.64, 7.759], [1.129, 7.546, 9.392], [7.53, 5.58, 8.08], [8.826, 3.444, 6.866], [0.48, 1.343, 7.904], [0.002, 1.269, 6.345], [3.533, 9.895, 5.495], [1.865, 5.52, 10.903], [3.462, 3.5, 6.458], [7.404, 2.807, 6.394], [4.726, 8.61, 7.458], [8.807, 0.345, 8.906], [3.287, 2.171, 5.551], [6.041, 6.923, 11.456], [3.953, 1.818, 8.606], [10.44, 1.841, 14.113], [2.821, 0.724, 6.098], [2.819, 3.318, 11.895], [9.991, 2.781, 5.938], [3.498, 0.917, 12.74], [9.069, 2.975, 8.408], [2.333, 4.419, 15.07], [6.768, 6.92, 7.658], [9.789, 1.638, 8.965], [0.836, 6.633, 6.918], [3.512, 9.747, 12.577], [7.237, 9.408, 7.412], [3.941, 8.986, 13.921], [10.384, 1.72, 10.439], [2.106, 5.248, 13.614], [3.229, 7.18, 5.844], [1.272, 0.677, 5.584], [8.588, 6.777, 12.073], [6.578, 3.767, 14.392], [6.06, 8.617, 9.63], [0.942, 5.669, 20.1], [6.172, 3.72, 18.496], [8.662, 0.534, 18.815], [10.193, 5.362, 24.456], [2.136, 5.368, 24.495], [7.704, 3.62, 22.687], [2.402, 1.946, 19.18], [0.988, 0.112, 24.076], [6.134, 1.867, 20.268], [10.23, 3.612, 22.499], [2.137, 8.862, 24.495], [5.202, 6.795, 18.648], [4.938, 5.374, 24.437], [10.14, 0.338, 20.332], [3.568, 8.867, 22.961], [10.221, 3.583, 20.359], [1.117, 5.44, 17.811], [6.332, 9.061, 20.396], [4.939, 1.873, 24.439], [3.358, 0.131, 18.964], [10.23, 7.114, 22.499], [4.979, 7.119, 22.478], [1.763, 10.203, 15.333], [8.753, 3.31, 18.874], [8.821, 5.37, 22.983], [3.846, 8.53, 20.773], [8.82, 1.87, 22.983], [0.988, 7.115, 24.078], [7.706, 7.122, 22.688], [6.229, 0.122, 24.071], [4.938, 8.871, 24.435], [2.489, 6.995, 20.388], [0.99, 3.614, 24.078], [2.45, 0.114, 22.677], [4.978, 3.617, 22.482], [9.038, 9.034, 20.798], [9.053, 1.912, 20.929], [6.392, 5.177, 20.534], [6.23, 3.621, 24.07], [9.12, 4.0, 14.804], [1.065, 8.418, 20.15], [7.378, 5.372, 24.5], [3.736, 1.863, 20.847], [2.452, 3.617, 22.68], [10.193, 8.87, 24.455], [7.728, 9.202, 18.83], [7.435, 8.74, 16.941], [2.14, 1.863, 24.495], [7.643, 8.156, 14.192], [6.23, 7.122, 24.067], [9.004, 5.275, 20.77], [0.82, 3.477, 18.563], [5.758, 7.118, 20.54], [7.689, 5.06, 18.901], [3.686, 8.354, 16.55], [3.569, 1.866, 22.963], [7.38, 1.873, 24.505], [7.702, 0.123, 22.689], [4.96, 3.648, 20.26], [7.378, 8.873, 24.501], [3.568, 5.369, 22.963], [4.945, 0.115, 20.196], [2.45, 7.117, 22.676], [8.82, 8.872, 22.982], [1.021, 1.948, 20.669], [0.683, 0.62, 18.548], [3.837, 5.54, 20.882], [4.977, 0.12, 22.482], [10.198, 1.864, 24.451], [10.228, 0.11, 22.496], [9.819, 7.203, 20.043], [7.128, 1.898, 18.499], [2.595, 6.745, 18.401], [2.95, 1.197, 15.385], [5.879, 9.194, 15.324], [4.644, 0.751, 15.666], [1.892, 7.829, 14.436], [1.037, 4.242, 16.038], [7.7, 7.122, 19.439], [8.942, 7.185, 16.183], [5.733, 6.836, 15.857], [7.669, 5.046, 16.679], [10.298, 2.197, 16.854], [1.99, 9.308, 12.293], [6.119, 0.137, 18.391], [3.238, 5.428, 15.964], [0.132, 0.328, 12.155], [9.703, 5.841, 18.234], [3.495, 3.6, 18.937], [0.87, 7.077, 16.455], [4.359, 6.694, 16.983], [2.933, 3.006, 14.61], [1.667, 9.132, 17.841], [7.773, 2.394, 16.454]]}, "structure_after_r2SCAN": {"cell_angstrom": [10.5, 10.5, 30.0], "elements": "Si O O O O O Si O O O O O Si Si O Si O O O Si O O O Si O Si Si Si O O Si Si O Si Si Si O O O Si Si O Si O O Si O O O O O Si O Si O O O O Si O Si O Si O O O O O O O O O O O O O O O Hf Hf O O O O O Hf Hf Hf Hf O O O O O O O Hf O Hf Hf O Hf O Hf Hf O O O O O Hf O O O O O O Hf O O O Hf O O Hf Hf O Hf O O Hf O Hf Hf O Hf O O O O O O Hf Hf O Nb La O La O O La O O La O O O La O O O Nb O La O", "tags": "1101111100111111100001001000011101100010000010000010101010100010111001111112221212212121112122112122222122211121121221121211111222122122111222111111111111111111111111", "positions_angstrom": [[9.678, 3.188, 13.335], [0.24, 3.974, 12.345], [5.498, 1.942, 8.064], [9.033, 9.372, 11.922], [8.279, 2.672, 12.605], [3.732, 7.367, 10.402], [2.445, 6.647, 9.735], [2.511, 1.839, 16.727], [8.62, 5.064, 6.964], [3.021, 6.167, 8.27], [5.481, 2.608, 12.184], [6.954, 4.673, 11.721], [5.146, 8.08, 10.754], [6.808, 3.424, 12.7], [9.879, 8.476, 18.032], [7.756, 3.881, 15.442], [4.751, 9.51, 11.394], [2.45, 4.68, 6.061], [6.457, 4.384, 8.293], [3.416, 8.642, 6.525], [3.221, 0.674, 7.704], [7.977, 5.933, 9.63], [1.993, 8.897, 7.321], [6.089, 3.212, 7.242], [10.298, 7.868, 13.731], [8.752, 9.887, 7.586], [2.376, 6.126, 6.756], [6.188, 8.374, 8.076], [5.011, 3.895, 6.238], [3.936, 1.619, 10.197], [1.75, 4.503, 12.042], [3.985, 2.206, 11.715], [9.232, 0.253, 6.287], [7.436, 6.104, 11.161], [8.913, 8.089, 12.871], [0.744, 7.982, 7.848], [3.233, 3.182, 8.057], [9.786, 8.64, 7.759], [1.154, 7.586, 9.388], [7.53, 5.58, 8.08], [8.826, 3.444, 6.866], [0.48, 1.343, 7.904], [0.002, 1.269, 6.345], [3.533, 9.895, 5.495], [1.889, 5.559, 10.824], [3.462, 3.5, 6.458], [7.404, 2.807, 6.394], [4.726, 8.61, 7.458], [8.807, 0.345, 8.906], [3.287, 2.171, 5.551], [6.091, 7.006, 11.488], [3.953, 1.818, 8.606], [10.414, 1.902, 13.978], [2.821, 0.724, 6.098], [2.841, 3.344, 11.738], [9.991, 2.781, 5.938], [3.494, 0.949, 12.69], [9.069, 2.975, 8.408], [2.419, 4.374, 14.891], [6.768, 6.92, 7.658], [9.789, 1.638, 8.965], [0.836, 6.633, 6.918], [3.559, 9.794, 12.435], [7.237, 9.408, 7.412], [4.027, 9.004, 13.742], [10.403, 1.732, 10.43], [2.181, 5.252, 13.475], [3.229, 7.18, 5.844], [1.272, 0.677, 5.584], [8.652, 6.711, 12.019], [6.594, 3.795, 14.282], [6.138, 8.614, 9.621], [1.142, 5.669, 19.829], [6.348, 3.726, 18.249], [8.872, 0.551, 18.501], [10.412, 5.37, 24.169], [2.355, 5.376, 24.208], [7.923, 3.628, 22.4], [2.591, 1.963, 18.908], [1.207, 0.12, 23.789], [6.327, 1.874, 20.011], [10.449, 3.619, 22.211], [2.356, 8.869, 24.208], [5.483, 6.71, 18.336], [5.157, 5.382, 24.15], [10.343, 0.347, 20.051], [3.787, 8.874, 22.673], [10.412, 3.596, 20.08], [1.331, 5.421, 17.554], [6.522, 9.071, 20.11], [5.158, 1.881, 24.151], [3.55, 0.14, 18.692], [10.449, 7.122, 22.212], [5.198, 7.126, 22.191], [1.864, 10.23, 15.121], [8.929, 3.337, 18.617], [9.04, 5.377, 22.696], [4.049, 8.524, 20.475], [9.04, 1.877, 22.696], [1.207, 7.122, 23.79], [7.925, 7.129, 22.4], [6.448, 0.13, 23.783], [5.157, 8.879, 24.147], [2.671, 7.0, 20.126], [1.209, 3.621, 23.79], [2.669, 0.122, 22.39], [5.197, 3.625, 22.195], [9.238, 9.055, 20.513], [9.243, 1.909, 20.638], [6.594, 5.186, 20.292], [6.45, 3.628, 23.783], [9.144, 4.156, 14.55], [1.254, 8.427, 19.874], [7.597, 5.379, 24.213], [3.935, 1.877, 20.56], [2.672, 3.625, 22.393], [10.412, 8.878, 24.168], [7.92, 9.22, 18.567], [7.525, 8.626, 16.744], [2.359, 1.871, 24.208], [7.808, 8.258, 14.032], [6.45, 7.129, 23.78], [9.217, 5.288, 20.505], [1.006, 3.47, 18.307], [5.952, 7.119, 20.254], [7.866, 5.086, 18.645], [3.889, 8.335, 16.357], [3.788, 1.874, 22.676], [7.6, 1.881, 24.218], [7.921, 0.131, 22.401], [5.146, 3.67, 19.977], [7.597, 8.88, 24.214], [3.788, 5.376, 22.676], [5.143, 0.124, 19.905], [2.669, 7.124, 22.388], [9.039, 8.88, 22.694], [1.217, 1.95, 20.407], [0.883, 0.631, 18.278], [4.046, 5.558, 20.596], [5.196, 0.127, 22.194], [10.417, 1.871, 24.164], [10.448, 0.118, 22.209], [10.013, 7.21, 19.763], [7.323, 1.92, 18.264], [2.804, 6.745, 18.15], [3.121, 1.183, 15.142], [5.989, 9.177, 15.145], [4.827, 0.773, 15.413], [2.025, 7.786, 14.207], [1.084, 4.204, 15.792], [7.915, 7.137, 19.207], [9.134, 7.185, 15.953], [5.758, 6.747, 15.452], [7.759, 5.122, 16.479], [10.442, 2.136, 16.619], [2.067, 9.321, 12.105], [6.317, 0.158, 18.114], [3.302, 5.328, 15.863], [0.177, 0.285, 12.105], [9.906, 5.836, 17.97], [3.661, 3.636, 18.671], [1.06, 7.069, 16.201], [4.527, 6.638, 16.732], [3.035, 2.995, 14.375], [1.872, 9.137, 17.583], [7.938, 2.45, 16.22]]}, "run_times": ["melt and quench of 2 cells with the learned potential PET-MAD, 64 runs (166 atoms): 2,450 to 6,468 s each on 4 vCPUs (AMD EPYC, Intel Xeon).", "r²SCAN relaxation, 128 runs (166 atoms): 124 to 1,191 s each on 16 vCPUs (AMD EPYC, Intel Xeon).", "HSE06 single point, 4 runs (166 atoms): 526 to 824 s each on 16 vCPUs (AMD EPYC, Intel Xeon)."]}